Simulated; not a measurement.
{"formula": "C15H19ClO3", "space_group": "P-1", "property": "orbital make-up of the electronic states", "method": {"name": "r²SCAN+rVV10, with Löwdin's projections of the states", "program": "our DFT code", "known_error": "In our tests on 61 crystals, our DFT code and VASP agreed within 0.05 eV on a centre and 1 point on a share nine times in ten, but another choice of orbitals often changes a share by 10 to 60% of itself, and typically moves a centre by 0.1 eV, or by 0.3 for an early metal's d and 0.7 for a metal's p."}, "notes": ["Our DFT code projects the states on free atoms' orbitals, made orthogonal by Löwdin's method, and our own script averages over energy, so counts and shares are approximate.", "A shell's centre is the mean energy of the middle 80% of its filled states, over all its element's atoms, and its marks are the means around their 10% and 90% points. Its count includes its share of the bonds, so a formally empty shell has one too.", "Energies are from the valence-band top, and states are counted down to −12 eV. A shell may have gaps between its marks, so its centre is a mean and needn't be a level. Weight in a distant band can pull a mark far out, and the centre too.", "The shares of the highest filled and the lowest empty state are means over any states that are degenerate with them. Those within 0.3 eV can differ, since a flatter band nearby can outweigh that state.", "The rest of the states lies in shells that aren't named, such as most elements' outer s, or in no orbital, as between the atoms.", "The remaining notes are on the crystal's structure and ground state.", "In a crystal of molecules, the gap in r²SCAN+rVV10 was typically 35 to 45% narrower than by G₀W₀ in our tests."], "caution": "Some of these results are doubtful; see the notes after them.", "values": {"filled_shells": {"C 2p": {"electrons_per_atom": 2.8, "centre_eV": -4.47, "lower_mark_eV": -8.8, "upper_mark_eV": -1.5}, "H 1s": {"electrons_per_atom": 0.7, "centre_eV": -4.88, "lower_mark_eV": -10.7, "upper_mark_eV": -2.6}, "O 2p": {"electrons_per_atom": 4.5, "centre_eV": -3.46, "lower_mark_eV": -7.5, "upper_mark_eV": -0.4}, "Cl 3p": {"electrons_per_atom": 5.1, "centre_eV": -2.94, "lower_mark_eV": -6.3, "upper_mark_eV": -1.1}}, "shares_within_0.3_eV_of_the_valence_band_top_percent": {"O 2p": 70, "C 2p": 24, "H 1s": 2, "Cl 3p": 1, "the rest": 4}, "shares_within_0.3_eV_of_the_conduction_band_bottom_percent": {"C 2p": 73, "O 2p": 19, "Cl 3p": 2, "H 1s": 1, "the rest": 4}, "shares_of_the_highest_filled_state_percent": {"O 2p": 69, "C 2p": 25, "H 1s": 2, "Cl 3p": 1, "the rest": 4}, "shares_of_the_lowest_empty_state_percent": {"C 2p": 73, "O 2p": 19, "Cl 3p": 2, "H 1s": 1, "the rest": 4}}, "structure": {"cell": {"a": 8.392, "b": 9.09, "c": 10.428, "alpha": 71.42, "beta": 75.01, "gamma": 73.03}, "sites": [["C", "2i", 0.0122, 0.2132, 0.2745], ["C", "2i", 0.0184, 0.2589, 0.1329], ["C", "2i", 0.1136, 0.6248, 0.92], ["C", "2i", 0.1048, 0.0979, 0.834], ["C", "2i", 0.122, 0.7173, 0.6376], ["C", "2i", 0.1963, 0.2583, 0.5974], ["C", "2i", 0.25, 0.5511, 0.8343], ["C", "2i", 0.252, 0.5988, 0.6927], ["C", "2i", 0.2558, 0.1351, 0.7235], ["C", "2i", 0.3487, 0.5551, 0.2732], ["C", "2i", 0.382, 0.4217, 0.9014], ["C", "2i", 0.3737, -0.0154, 0.6903], ["C", "2i", 0.3679, 0.8085, 0.0889], ["C", "2i", 0.4752, 0.266, 0.7219], ["C", "2i", 0.466, 0.6665, 0.1861], ["H", "2i", 0.0224, 0.2068, 0.8584], ["H", "2i", 0.0322, 0.0434, 0.7969], ["H", "2i", 0.1123, 0.586, 1.0297], ["H", "2i", 0.1256, 0.2045, 0.0663], ["H", "2i", 0.1094, 0.2141, 0.5651], ["H", "2i", 0.1284, 0.3713, 0.6218], ["H", "2i", 0.1279, 0.7566, 0.5274], ["H", "2i", 0.1454, 0.015, 0.9275], ["H", "2i", 0.2362, 0.623, 0.327], ["H", "2i", 0.301, 0.2781, 0.5122], ["H", "2i", 0.2636, 0.8767, 0.1488], ["H", "2i", 0.3045, 0.9275, 0.652], ["H", "2i", 0.3107, 0.505, 0.2068], ["H", "2i", 0.3547, 0.5474, 0.6213], ["H", "2i", 0.3172, 0.7642, 0.0258], ["H", "2i", 0.4094, 0.4574, 0.3501], ["H", "2i", 0.4189, 0.9002, 0.7817], ["H", "2i", 0.4821, 0.012, 0.6113], ["H", "2i", 0.4496, 0.8862, 0.0204], ["O", "2i", 0.3414, 0.2049, 0.7906], ["O", "2i", 0.3702, 0.3855, 0.0259], ["O", "2i", 0.4552, 0.735, 0.3953], ["Cl", "2i", 0.1738, 0.0627, 0.3418]], "relaxed_in": "r²SCAN+rVV10", "starting_structure": "a measured one from the Crystallography Open Database"}, "ground_state": {"method": "r²SCAN+rVV10", "program": "our DFT code", "energy_above_hull_meV_per_atom": 155, "magnetic_order": "none"}, "notes_on_the_results": {"notes": ["What a shell has below the lowest energy that is counted, as in the 2s bands of N, O and F, is left out, so its count can be short. That limit may run through a band here, so the marks and centres of H 1s may depend on it.", "The remaining notes are on the crystal's structure and ground state.", "Its volume ends 10% smaller than in the measured structure from which it began. The calculation leaves out thermal and zero-point expansion."]}, "run_times": {"this_property": ["Our DFT code, r²SCAN+rVV10 single point with density of states (76 atoms, 36 k-points, 294-point k-mesh for the density of states): 2.6 min on 16 vCPUs (AMD EPYC)."]}}